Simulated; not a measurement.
{"formula": "Sc3AgZn2", "space_group": "P4/mmm", "property": "surface energy and work function", "of": {"face": "(1 0 1)", "termination": "ScZn, with ScAg at 1.06 Å beneath it as cut"}, "method": {"name": "r²SCAN on a slab", "program": "dft", "known_error": "In our r²SCAN tests, work functions were 0.2 eV too low on average and up to 0.7 (37 faces of 16 crystals), and five elements' mean surface energies within 21% of measurement; compounds' are untested."}, "notes": ["The surface stress is rough: in our test on one face of a metal, it went from 0.8 to 1.9 N/m with the mesh and the thickness.", "The cut breaks 22.4 Sc–Zn (2.88 to 2.90 Å), 11.2 Sc–Ag (2.95 Å), 11.2 Sc–Sc (3.35 to 3.51 Å), 2.8 Ag–Ag (3.35 Å) and 2.8 Zn–Zn (3.26 Å) bonds per nm², for the two new faces together.", "The slab is bare and stoichiometric. A learned potential (PET-OMat) chose its cut and starting positions, from which r²SCAN relaxed it. A reconstruction may have been missed, and no other thickness was tried."], "structure": {"cell": {"a": 3.353, "c": 10.109}, "sites": [["Sc", "1a", 0, 0, 0], ["Sc", "2g", 0, 0, 0.3265], ["Ag", "1d", 0.5, 0.5, 0.5], ["Zn", "2h", 0.5, 0.5, 0.1611]], "relaxed_in": "r²SCAN", "starting_structure": "a calculated one from the Alexandria database", "slab": {"atoms": 30, "thickness_A": 15.9, "surface_cell": {"a": 3.35, "b": 10.65, "gamma": 90.0}}}, "values": {"surface_energy_J_per_m2": 1.62, "work_function_eV": 3.53, "tensile_surface_stress_averaged_over_directions_N_per_m": 1.4, "outer_atoms_move_out_from_slab_middle_A": {"Sc": -0.15, "Zn": -0.1}}, "ground_state": {"method": "r²SCAN", "program": "dft", "energy_above_hull_meV_per_atom": 0, "magnetic_order": "none"}, "run_times": {"this_property": ["The learned potential PET-OMat, first guess at the structure, which DFT may not use (6 atoms): 7 s on 4 vCPUs (Intel Xeon).", "The learned potential PET-OMat, screening and relaxations of candidate slabs, 3 runs (at most 112 atoms): from 32 s (1 face) to 1.9 min (14 faces) on 16 vCPUs (Intel Xeon), summing to 3.5 min.", "r²SCAN relaxation in a fixed cell, 4 runs (cell with vacuum): from 14 s (12 atoms, 121 k-points, 3 steps) to 4.8 min (60 atoms, 22 k-points, 6 steps) on 16 vCPUs, summing to 8.2 min.", "r²SCAN single point, 4 runs: from 32 s (6 atoms, 2,023 k-points) to 88 s (6 atoms, 2,142 k-points) on 4 vCPUs (Intel Xeon), summing to 4.5 min.", "r²SCAN single point, 4 runs: from 25 s (12 atoms, 1,020 k-points) to 2.9 min (60 atoms, 51 k-points, cell with vacuum) on 16 vCPUs (Intel Xeon), summing to 6.7 min.", "Together these used 5.2 vCPU-hours.", "These runs were for 4 cuts of its faces together."]}}